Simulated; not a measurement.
{"formula": "V2WGe6", "space_group": "C222", "property": "electric field gradients and quadrupole couplings", "method": {"name": "r²SCAN", "program": "dft", "known_error": "In our tests on 74 crystals, none a known magnet or with a U, 83 quadrupole couplings lay typically 10% from the measured ones, but small ones can be far off, and in four salts with nearly degenerate d orbitals Fe's Mössbauer splittings were mostly 1.6 to 3 times too large."}, "notes": ["The gradients are for atoms at rest. Vzz is the tensor's principal value of largest size. A coupling is the size of eQVzz/h, for the isotope's tabulated quadrupole moment Q (Stone, IAEA, INDC(NDS)-0833, 2021). A site's number counts its element's sites in the structure's order.", "Spin–orbit coupling is left out, which can move the gradients at and beside W. In our tests it moved some heavy elements' by next to nothing, and Bi's in Bi₂Se₃ by over half.", "We haven't compared a gradient at W with measurement, so the known error doesn't cover it.", "The gradients are those of the magnetic state, whose order, uneven filling of the orbitals or slight distortion can give a site a gradient or an asymmetry that the structure's symmetry forbids. Where it makes a site's atoms differ, the largest is given. An NQR line leaves out the hyperfine field of that order, which would split it.", "The remaining notes are on the crystal's structure and ground state.", "r²SCAN can give a metal moments that are too large, or that the real one lacks, and can choose the wrong order."], "caution": "Some of these results are doubtful; see the notes after them.", "structure": {"cell": {"a": 4.82, "b": 8.317, "c": 6.615}, "sites": [["V", "4k", 0.25, 0.25, 0.6683], ["W", "2a", 0, 0, 0], ["Ge", "4g", 0, 0.3324, 0], ["Ge", "8l", 0.2438, 0.4162, 0.3364]], "relaxed_in": "r²SCAN", "starting_structure": "a calculated one from the Alexandria database"}, "values": {"sites": {"V": {"Vzz_1e21_V_per_m2": 0.95, "asymmetry": 0.43, "Vzz_axis": "at 67° to its shortest bond (to Ge)", "isotope": "51V", "quadrupole_coupling_size_MHz": 1.19, "highest_NQR_line_MHz": 0.25}, "W": {"Vzz_1e21_V_per_m2": 3.22, "asymmetry": 0.42}, "Ge1": {"Vzz_1e21_V_per_m2": -7.02, "asymmetry": 0.79, "isotope": "73Ge", "quadrupole_coupling_size_MHz": 33.2, "highest_NQR_line_MHz": 5.25}, "Ge2": {"Vzz_1e21_V_per_m2": -7.19, "asymmetry": 0.62, "isotope": "73Ge", "quadrupole_coupling_size_MHz": 34.1, "highest_NQR_line_MHz": 5.5}}}, "ground_state": {"method": "r²SCAN", "program": "dft", "energy_above_hull_meV_per_atom": 114, "magnetic_order": "antiferromagnetic"}, "notes_on_the_results": {"notes": ["By Löwdin's projections, V's d orbitals hold 4.11 electrons, and dxy + dx²−y² − (dxz + dyz)/2 − dz² is +0.06, with z along the axis of Vzz. These counts move charge from anions to cations, so they compare only between sites with like neighbours, and to about 0.03 electron. A positive imbalance makes Vzz more positive, but uneven p orbitals, which aren't counted, often outweigh it.", "At W, Ge1 and Ge2, a coarser mesh of k-points may change the gradient by up to a quarter, or by 0.04 × 10²¹ V/m² where it is small."]}, "run_times": {"this_property": ["r²SCAN single point with electric field gradients, 2 runs (18 atoms, spin-polarised): 1.9 min (350 k-points) and 3.3 min (700 k-points) on 16 vCPUs (AMD EPYC).", "r²SCAN single point (18 atoms, 350 k-points, spin-polarised): 2.4 min on 16 vCPUs (AMD EPYC).", "Together these used 2.0 vCPU-hours."]}}